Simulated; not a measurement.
{"fragment": "COOH", "formula": "CHO2", "face": "β-Mo₂N(001)", "about": "Part of a network of reactions for the thermal atomic layer deposition of Mo2N on itself. The slab was cut from the crystal at rev-vdW-DF2's lattice (a = 4.244, c = 7.987 Å), and is 10.3 Å thick, with its lowest 67% of atoms held and Mo and N outermost. In rev-vdW-DF2 it had the lowest surface energy of 12 endings with the film's own formula, of 8 low-index faces that aren't polar, each in its smallest cell. In rev-vdW-DF2's tests of this slab with Cl, CO and an adatom, a finer k-mesh than the energies' moved an energy of adsorption by up to 0.03 eV (1.3%), a wider cell (where the site was the same) by 0.01 eV (0.4%), and more held layers by 0.01 eV (0.6%), where the percentages are of those energies' mean size. In rev-vdW-DF2 3.5% of the bulk crystal's phonon modes are imaginary, down to 125i cm⁻¹, so it may distort, though this slab didn't. By that functional's static energies this ending would take up more N wherever the film is stable, so a lone fragment here binds to a face that would probably be partly covered. Vibrations are taken on a rigid slab, so by the reduced mass the stretch of a bond to one of its N, other than H's, can be a quarter or more too low. The film is taken to be this form of the crystal, though it may grow in another, or be amorphous.", "method": "Plane-wave PAW DFT. rev-vdW-DF2 made the structures and vibrations, from starts that learned potentials proposed, and r²SCAN+rVV10, optB88-vdW and RPBE are single points on those structures. optB88-vdW is close kin to rev-vdW-DF2, so their agreement shows little, and RPBE has no dispersion, so it binds large fragments too weakly. A star marks what is adsorbed. Each fragment is alone in its cell on a clean face, where a film that grows is crowded and rough. Energies are electronic, with no zero-point energy unless they say so. The slab is Mo72N36, with its lowest 72 atoms held, in a cell of 1.08 nm² by 25 Å, with a dipole correction. Its k-mesh is 2×2 shifted for structures and 3×3 shifted for energies, which are extrapolated from a Gaussian smearing of 0.2 eV. Each energy had a search for lower electronic states. rev-vdW-DF2's also tested for a magnet, and the other methods have spin only where it found one. Free molecules and solids were relaxed in rev-vdW-DF2 too, in cells and meshes of their own, and each method has one cutoff for them and the slab. Atoms count as bonded within 1.22 times the sum of their covalent radii plus 0.1 Å, and hollows of different stacking aren't told apart. Wavenumbers are with the slab held still, so by the reduced mass the stretch of a bond to one of its atoms is too low, by up to about half where that atom is much the lighter.", "search": "The learned potential PET-MAD relaxed 112 starts, which were made by docking it at random sites. It then tried 64 changes to the lowest. Another learned potential relaxed 144 more starts. DFT relaxed 5 of the proposed structures.", "known_errors": ["Against 9 binding energies of H, O and small molecules on Ru, Rh and Ir, derived from measurements, the mean absolute error was 0.33 eV (29% of the mean size) in rev-vdW-DF2, 0.49 (43%) in r²SCAN+rVV10, 0.33 (29%) in optB88-vdW and 0.29 (25%) in RPBE. In rev-vdW-DF2, all of them were too strong. RPBE's error is mostly that of NH₃ and two alkanes, which it binds too weakly or not at all. In rev-vdW-DF2, 7 differences between them of over 0.2 eV (0.61 on average) were 25% off, and 100% had the right sign. So rev-vdW-DF2 missed our pass mark (0.2 eV and 25%, with differences under 50% off and 85% right in sign). Trends between faces are barely tested. No measured case had a halogen, a precursor or a large ligand, or was on Mo or a compound.", "A random 75 early fragments were searched again, about three times as hard and from another seed. In rev-vdW-DF2 that found a state over 0.1 eV lower (3% of a mean formation energy) in 6 of them, by at most 0.8 eV. The larger ones among them had had about 50 to 65 starts on PET-MAD, where later ones have 112."], "first_starts_that_became_something_else_on_PET-MAD": {"CO* + OH*": 15}, "formation_energy_eV": {"reaction": "2 H2O(g) + CH4(g) → COOH* + 3.5 H2(g)", "rev-vdW-DF2": 0.37, "r²SCAN+rVV10": 0.43, "optB88-vdW": 0.28, "RPBE": 1.47, "range": "1.19 eV, 187% of their mean size (0.15 eV without RPBE)", "signs": "agree"}, "in_rev-vdW-DF2": {"bonded": "O to 1 Mo (×2); C to 2 Mo", "bonds_to_the_slab_Å": {"O1–Mo(s)": [2.19], "C2–Mo(s)": [2.1, 2.64], "O3–Mo(s)": [2.3]}, "own_bonds_Å": {"O1–C2": 1.28, "C2–O3": 1.45, "O3–H4": 0.99}, "bader_charge_e": -0.83, "bader_charges_e": {"O1": -1.17, "C2": 0.83, "O3": -1.06, "H4": 0.56}, "work_function_eV": {"clean": 4.15, "with_it": 4.13}, "d_band_centre_of_the_bonded_atoms_when_clean_eV": -0.32, "largest_move_of_a_slab_atom_Å": 0.11, "wavenumbers_cm-1": "108 174 241 300 335 460 587 651 812 1116 1336 3470", "poses_and_their_eV_above_it_on_the_structures_mesh": [["O to 1 Mo (×2); C to 2 Mo", 0.0], ["O to 2 Mo; C to 2 Mo; O to 1 Mo", 0.05], ["O to 1 Mo; C to 1 Mo", 0.21]], "structure_Å": "O1 0.00 0.00 1.73; C2 1.20 -0.21 1.35; O3 1.75 -1.43 1.89; H4 1.05 -1.86 2.43; Mo(s) -0.73 0.67 -0.22; Mo(s) 2.15 0.67 -0.31; Mo(s) 2.14 -2.22 -0.23"}, "run_times": ["a search for a fragment's poses with the learned potential PET-MAD (112 atoms): 2,242 s on 16 vCPUs (Intel Xeon).", "relaxations with a learned potential, and not DFT (112 atoms): 34 s on one shared H100.", "rev-vdW-DF2 relaxation of a slab, 6 runs (108 to 112 atoms): 56 to 260 s each on 16 vCPUs (AMD EPYC, Intel Xeon).", "rev-vdW-DF2 single point on a slab, with a search for lower electronic states, 4 runs (108 to 112 atoms): 35 to 533 s each on 16 vCPUs (AMD EPYC, Intel Xeon).", "r²SCAN+rVV10 single point on a slab, with a search for lower electronic states, 2 runs (108 to 112 atoms): 332 to 367 s each on 16 vCPUs (AMD EPYC, Intel Xeon).", "optB88-vdW single point on a slab, with a search for lower electronic states, 2 runs (108 to 112 atoms): 89 to 247 s each on 16 vCPUs (AMD EPYC, Intel Xeon).", "RPBE single point on a slab, with a search for lower electronic states, 2 runs (108 to 112 atoms): 106 to 180 s each on 16 vCPUs (Intel Xeon).", "rev-vdW-DF2 force constants of an adsorbate by finite differences in the DFT code (112 atoms): 519 s on 16 vCPUs (AMD EPYC)."]}